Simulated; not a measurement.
{"step": "SiCl* → Cl* + Si*", "face": "C54-TiSi₂(131)", "about": "Part of a network of reactions for the thermal atomic layer deposition of TiSi2 on itself. The slab was cut from the crystal at rev-vdW-DF2's lattice (a = 4.805, b = 8.267, c = 8.541 Å), and is 7.5 Å thick, with its lowest 50% of atoms held and Si and Ti outermost. In rev-vdW-DF2 its surface energy is 10% above that of the lowest face that was tried, (111), at chemical potentials midway between those of the film's equilibria with its two neighbouring solids. In rev-vdW-DF2's tests of this slab with Cl, CO and an adatom, a finer k-mesh than the energies' moved an energy of adsorption by up to 0.01 eV (0.8%), a wider cell (where the site was the same) by 0.008 eV (0.5%), and more held layers by 0.01 eV (0.7%), where the percentages are of those energies' mean size. By rev-vdW-DF2's static energies this ending would take up more Si even at the film's Si-poor limit, so a lone fragment here binds to a face that would probably be partly covered. The film is taken to be this form of the crystal, though it may grow in another, or be amorphous.", "method": "Plane-wave PAW DFT in our DFT code. rev-vdW-DF2 made the structures and vibrations, from starts that learned potentials proposed, and r²SCAN+rVV10, optB88-vdW and RPBE are single points on those structures. optB88-vdW is close kin to rev-vdW-DF2, so their agreement shows little, and RPBE has no dispersion, so it binds large fragments too weakly. A star marks what is adsorbed. Each fragment is alone in its cell on a clean face, where a film that grows is crowded and rough. Energies are electronic, with no zero-point energy unless they say so. The slab is Ti24Si48, with its lowest 36 atoms held, in a cell of 1.11 nm² by 25 Å, with a dipole correction. Its k-mesh is 2×2 shifted for structures and 3×3 shifted for energies, which are extrapolated from a Gaussian smearing of 0.2 eV. Each energy had a search for lower electronic states. rev-vdW-DF2's also tested for a magnet, and the other methods have spin only where it found one. Wavenumbers are with the slab held still, so by the reduced mass the stretch of a bond to one of its atoms is too low, by up to about half where that atom is much the lighter. Reactants and products are each at their lowest found, and apart, from runs that aren't among those timed here. Atoms count as bonded within 1.22 times the sum of their covalent radii plus 0.1 Å, and hollows of different stacking aren't told apart.", "search": "The learned potential PET-MAD began 18 scans and 40 guesses with the bonds half made, and refined the lowest, which it also tried at 24 other places. Another learned potential climbed from 32 copies of the lowest tops. DFT tried 3 of the lowest paths, and a lower one may exist. Moves between sites and conformers are taken to be faster than the step. One calculator jumped between all these structures, which is the likely cause of any warning on its trajectory's energy.", "known_errors": ["Against 15 barriers of small molecules on Ru, Rh, Ir and NiAl, derived from measurements (three are those of functionals that match molecular beams, one of them RPBE), the mean absolute error was 0.41 eV (46% of the mean size) in rev-vdW-DF2, 0.50 (55%) in r²SCAN+rVV10, 0.35 (39%) in optB88-vdW and 0.16 (18%) in RPBE. On average rev-vdW-DF2 put the 7 from the gas 0.56 eV (77%) too low, the 5 splittings on the surface 0.29 eV (31%) too low and the 3 recombinations 0.28 eV (22%) too high. In rev-vdW-DF2, 29 differences between them of over 0.2 eV (0.87 on average) were 58% off, and 86% had the right sign. So rev-vdW-DF2 missed our pass mark (0.2 eV and 25%, with differences under 50% off and 85% right in sign). RPBE met it. Trends between faces are barely tested. No measured case had a halogen, a precursor or a large ligand, or was on Mo or a silicide.", "A random 162 steps were searched again on PET-MAD alone, about three times as hard and from another seed. In rev-vdW-DF2 its top was over 0.1 eV lower (about 14% of a typical barrier) in 24, and that much higher in 11. Only 10 of the lower ones were converged saddles that lead to the products, and those were at most 0.5 eV lower.", "As a test of the program alone, VASP made r²SCAN+rVV10 single points on the same structures for 1099 steps of smaller fragments without spin. Its barriers differed from our DFT code's by a mean 0.004 eV (0.6% of their mean size), and by at most 0.03."], "outcome": "The top is a saddle that was converged on DFT's forces, with a negative curvature along its mode. DFT relaxations from its two sides gave the structures before and after it. Those could stop at 0.05 eV/Å, so either may be a shelf and no true minimum. The saddle's mode hardly changes the reacting Si–Cl distance, so it's mainly another motion, such as a turn, a slide or an approach to the slab.", "top_above_the_reactants_eV": {"rev-vdW-DF2": 0.01, "r²SCAN+rVV10": 0.02, "optB88-vdW": 0.01, "RPBE": 0.02, "range": "0.01 eV, of values near zero (0.01 eV without RPBE)"}, "reaction_energy_eV": {"rev-vdW-DF2": -1.02, "r²SCAN+rVV10": -0.97, "optB88-vdW": -1.07, "RPBE": -0.91, "range": "0.16 eV, 16% of their mean size (0.10 eV without RPBE)", "signs": "agree"}, "rates": {"about": "By transition-state theory, at kT/h over the highest in free energy of the top and the two sides, with no tunnelling, diffusion or count of equivalent paths. Where two fragments meet, a constant is per site, and is to be multiplied by both coverages. The adsorbate's atoms vibrate harmonically on a rigid slab, with imaginary modes and those under 50 cm⁻¹ raised to that, which understates the entropy of what is loosely bound.", "°C": [200, 300, 400], "forward": {"rev-vdW-DF2_zero_point_change_to_the_top_eV": 0.0, "rev-vdW-DF2_prefactor_over_the_top_at_300_°C_per_s": "1.4e+12", "log10_rate_constant_per_s": {"rev-vdW-DF2": [12.1, 12.1, 12.1], "r²SCAN+rVV10": [12.0, 12.0, 12.0], "optB88-vdW": [12.1, 12.1, 12.1], "RPBE": [12.0, 12.0, 12.0], "range": [0.1, 0.1, 0.1], "range_without_RPBE": [0.1, 0.1, 0.1]}}, "backward": {"rev-vdW-DF2_zero_point_change_to_the_top_eV": 0.01, "rev-vdW-DF2_prefactor_over_the_top_at_300_°C_per_s": "1.2e+12", "log10_rate_constant_per_s": {"rev-vdW-DF2": [1.0, 3.0, 4.3], "r²SCAN+rVV10": [1.5, 3.3, 4.6], "optB88-vdW": [0.5, 2.5, 4.0], "RPBE": [2.1, 3.8, 5.1], "range": [1.6, 1.3, 1.1], "range_without_RPBE": [1.0, 0.8, 0.6]}}}, "in_rev-vdW-DF2": {"apart": {"SiCl*": "Si to 3 Si and 2 Ti", "Cl*": "Cl to 1 Ti", "Si*": "Si to 3 Si and 2 Ti"}, "along_the_path": {"before": {"eV_against_the_top_on_the_structures_mesh": 0.0, "parting_Si1–Cl2_Å": 2.09, "bonded": "Si to 3 Si and 2 Ti"}, "top": {"eV_against_the_top_on_the_structures_mesh": 0.0, "parting_Si1–Cl2_Å": 2.11, "bonded": "Si to 3 Si and 2 Ti"}, "after": {"eV_against_the_top_on_the_structures_mesh": -0.7, "parting_Si1–Cl2_Å": 3.42, "bonded": "Si to 3 Si and 2 Ti; Cl to 1 Ti"}}, "at_the_top": {"bonds_to_the_slab_Å": {"Si1–Si(s)": [2.36, 2.39, 2.5], "Si1–Ti(s)": [2.72, 2.9]}, "own_bonds_Å": {"Si1–Cl2": 2.11}, "bader_charge_e": -0.41, "bader_charges_e": {"Si1": 0.33, "Cl2": -0.73}, "work_function_eV": {"clean": 4.38, "with_it": 4.72}, "d_band_centre_of_the_bonded_atoms_when_clean_eV": 0.95, "largest_move_of_a_slab_atom_Å": 0.2, "wavenumbers_cm-1": "21i 64 169 219 279 502", "structure_Å": "Si1 0.00 0.00 1.05; Cl2 0.64 0.16 3.06; Si(s) 1.15 -1.14 -0.66; Si(s) -1.89 0.17 -0.58; Si(s) -0.06 2.12 -0.05; Ti(s) -1.11 -2.21 -0.07; Ti(s) 2.50 0.93 -0.09"}}, "run_times": ["a search for a fragment's poses with the learned potential PET-MAD (74 atoms): 140 s on 16 vCPUs (AMD EPYC).", "a search for a step's saddles with the learned potential PET-MAD (74 atoms): 378 s on 16 vCPUs (AMD EPYC).", "rev-vdW-DF2 search for a saddle and its ends in our DFT code, with the learned potential PET-MAD choosing the steps, 2 runs (74 atoms): 360 to 616 s each on 16 vCPUs (AMD EPYC, Intel Xeon).", "rev-vdW-DF2 relaxation of a slab in our DFT code (72 atoms): 31 s on 16 vCPUs (AMD EPYC).", "rev-vdW-DF2 single point on a slab in our DFT code, with a search for lower electronic states, 3 runs (72 to 74 atoms): 14 to 344 s each on 16 vCPUs (AMD EPYC, Intel Xeon).", "r²SCAN+rVV10 single point on a slab in our DFT code, with a search for lower electronic states, 2 runs (72 to 74 atoms): 104 to 165 s each on 16 vCPUs (AMD EPYC, Intel Xeon).", "optB88-vdW single point on a slab in our DFT code, with a search for lower electronic states, 2 runs (72 to 74 atoms): 26 to 31 s each on 16 vCPUs (AMD EPYC).", "RPBE single point on a slab in our DFT code, with a search for lower electronic states, 2 runs (72 to 74 atoms): 40 to 76 s each on 16 vCPUs (Intel Xeon).", "searches for saddles and their ends with a learned potential, and not DFT (74 atoms): 16 s on one shared H100.", "rev-vdW-DF2 force constants of an adsorbate by finite differences in our DFT code (74 atoms): 281 s on 16 vCPUs (Intel Xeon)."]}